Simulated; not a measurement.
{"material": "amorphous Al₇₉Zr₂₁ oxide", "family": "amorphous high-κ oxides", "design": {"base": "Al", "second": "Zr", "second_percent": 21, "third": null, "third_percent": 0, "fourth": null, "fourth_percent": 0, "nitrogen": 0}, "nominal_atomic_percent": {"Al": 30.33, "O": 61.61, "Zr": 8.06}, "method": "One cell of this glass, which learned potentials quenched from the melt and DFT then relaxed. One cell's values scatter about the glass's. Springs kept the hot anions from pairing. So fast a quench leaves more disorder than a real glass has, and the composition may really crystallise or unmix. VASP then calculated the cells in r²SCAN+rVV10 at one k-point, without spin. A cell counts as relaxed if no force is over 0.15 eV/Å. A learned potential proposes how the ions follow a strain or a field, and directions in which it slides are pinned. That can leave one cell's modulus a fifth too high. The moduli are Voigt's averages, an upper bound. Neighbours are counted within 1.32 times the cation's usual distance to its three nearest anions, and their means are over the cations. The mean bond length averages each kind of bond's median. The formation energy is from the elements' crystals and molecules, whose runs had their own cutoff and k-meshes, with no correction. The electrons' responses are plain r²SCAN's. The spectrum is of independent electrons on a finer mesh, with the empty bands raised by HSE06's shift. Tauc's line is fitted where α is 30,000 to 200,000 per cm, and no gap is given where it ends well below the cells' lowest transitions. The index is at 633 nm, from ε∞ in a finite field, with that spectrum's dispersion.", "check_against_measurements": {"summary": "Against measurements on dense films and bulk glasses of oxides and oxynitrides, this method's mean error, and its root-mean-square error in a change, were: density 1% low and 5% (45 cases); Young's modulus 18% low and 21% (29 cases); index 1% high and 3% (34 cases); dielectric constant κ 3% low and 37% (76 cases); Tauc gap 13% low and 23% (31 cases, and 1 with no value). Over amorphous materials of all sorts, they were 1% high and 2% for 50 bond lengths, and 1% high and 13% for 53 coordination numbers. No formation energy or thermal conductivity was compared.", "properties": {"density": {"bar": "met", "least_change_taken_as_resolved": "12%"}, "Young's modulus": {"bar": "missed, with an error in a change of 21% (23% among films), against a bar of 11% and 64% for predicting no change", "least_change_taken_as_resolved": "26%"}, "refractive index": {"bar": "missed, with an error in a change of 4.1% among films, against a bar of 3.5% and 19% for predicting no change", "least_change_taken_as_resolved": "7%"}, "dielectric constant κ": {"bar": "missed, with an error in a change of 37% (45% among films), against a bar of 15% and 90% for predicting no change", "least_change_taken_as_resolved": "57%"}, "Tauc gap": {"bar": "missed, with an error in a change of 23%, against a bar of 9% and 39% for predicting no change", "least_change_taken_as_resolved": "26%"}, "mean bond length": {"bar": "missed, with an error in a change of 2.7% among films, against a bar of 2% and 22% for predicting no change", "least_change_taken_as_resolved": "4%"}, "mean coordination number": {"bar": "missed, with an error in a change of 13% (15% among films), against a bar of 10% and 69% for predicting no change", "least_change_taken_as_resolved": "17%"}}}, "atoms_in_the_cell": {"Al": 30, "O": 61, "Zr": 8}, "density_g_per_cm3": 3.969, "youngs_modulus_gpa": 180.989, "mean_coordination": 5.342, "mean_bond_length_angstrom": 1.915, "formation_energy_ev_per_atom": -3.336, "static_dielectric_constant": 13.73, "refractive_index": 1.835, "tauc_gap_ev": 5.454, "bulk_modulus_gpa": 149.417, "shear_modulus_gpa": 69.712, "electronic_dielectric_constant": 3.297, "hse06_gap_between_levels_at_gamma_ev": 5.249, "failures": [], "structure_from_the_learned_potential": {"cubic_cell_side_angstrom": 10.191, "positions_angstrom": {"Al": [[1.991, 0.035, 5.056], [1.449, 5.35, 4.567], [4.029, 6.715, 9.207], [0.908, 1.514, 7.035], [1.129, 7.719, 2.946], [7.648, 0.35, 3.826], [0.493, 4.296, 7.43], [3.38, 10.18, 0.462], [5.108, 6.737, 6.776], [0.065, 2.218, 4.363], [1.728, 7.361, 7.014], [5.342, 8.104, 1.126], [0.817, 10.176, 2.098], [5.55, 3.77, 1.463], [5.085, 9.711, 8.571], [3.214, 2.083, 8.063], [4.773, 4.098, 4.415], [9.302, 9.24, 6.179], [9.699, 2.748, 1.015], [9.099, 5.397, 3.012], [8.702, 6.542, 6.967], [7.573, 8.402, 9.028], [4.656, 0.984, 2.812], [8.494, 8.19, 1.462], [6.745, 0.652, 1.073], [2.632, 3.978, 10.125], [0.483, 9.368, 9.387], [6.644, 8.905, 6.369], [1.071, 6.552, 10.032], [3.672, 8.351, 4.648]], "O": [[3.75, 0.659, 9.034], [7.28, 7.038, 6.056], [0.279, 0.267, 5.768], [9.296, 3.131, 9.402], [1.649, 2.969, 8.077], [8.295, 1.544, 0.669], [1.576, 9.893, 0.488], [4.767, 6.443, 0.657], [5.236, 8.053, 5.45], [0.471, 3.907, 3.826], [0.253, 6.367, 3.691], [0.153, 0.631, 8.389], [7.285, 2.624, 7.655], [3.091, 1.194, 1.826], [5.963, 8.192, 7.994], [10.112, 2.789, 6.23], [6.961, 7.978, 0.483], [8.101, 9.483, 7.506], [3.971, 3.151, 9.361], [8.522, 1.847, 4.362], [1.631, 9.391, 3.45], [1.737, 1.714, 4.358], [9.007, 9.173, 9.918], [3.486, 7.075, 7.512], [1.291, 3.364, 0.888], [5.796, 2.045, 1.718], [7.632, 9.796, 2.242], [5.989, 0.721, 4.053], [3.693, 4.063, 1.459], [5.096, 5.548, 5.398], [6.553, 4.156, 0.024], [4.144, 2.501, 3.792], [5.021, 7.564, 2.898], [9.6, 6.644, 0.664], [2.616, 1.034, 6.645], [4.176, 8.566, 9.836], [6.083, 3.111, 5.247], [8.934, 4.264, 1.631], [5.558, 0.136, 6.894], [1.395, 5.528, 6.343], [5.573, 4.858, 2.944], [7.921, 9.317, 5.049], [10.013, 7.67, 6.53], [7.983, 4.927, 4.364], [7.962, 6.859, 2.72], [8.921, 4.814, 6.96], [4.388, 2.85, 6.984], [0.291, 5.32, 8.91], [1.236, 7.893, 8.78], [8.129, 6.748, 8.609], [2.334, 8.618, 5.874], [3.752, 10.136, 4.374], [0.208, 1.637, 2.368], [1.932, 6.965, 1.481], [5.011, 9.878, 1.507], [10.001, 8.72, 2.183], [5.33, 5.639, 8.195], [2.668, 7.047, 3.915], [2.956, 4.612, 3.872], [6.545, 0.234, 9.486], [2.633, 5.65, 9.633]], "Zr": [[2.261, 2.862, 2.746], [8.648, 5.137, 9.859], [8.37, 1.287, 8.878], [5.653, 3.734, 8.401], [3.629, 6.052, 2.298], [7.975, 3.403, 5.701], [4.757, 1.391, 5.583], [6.526, 6.568, 4.113]]}}, "structure_relaxed_by_dft": {"cubic_cell_side_angstrom": 10.171, "positions_angstrom": {"Al": [[2.006, 0.022, 5.047], [1.454, 5.362, 4.559], [4.028, 6.695, 9.197], [0.915, 1.502, 7.032], [1.106, 7.703, 2.941], [7.645, 0.346, 3.812], [0.492, 4.281, 7.425], [3.374, 10.153, 0.463], [5.082, 6.731, 6.763], [0.08, 2.208, 4.36], [1.735, 7.349, 6.989], [5.324, 8.089, 1.138], [0.85, 10.165, 2.099], [5.531, 3.771, 1.446], [5.077, 9.692, 8.553], [3.224, 2.077, 8.053], [4.761, 4.099, 4.4], [9.29, 9.214, 6.162], [9.668, 2.74, 1.022], [9.062, 5.393, 3.01], [8.692, 6.52, 6.95], [7.557, 8.383, 9.01], [4.644, 0.982, 2.811], [8.483, 8.187, 1.451], [6.728, 0.655, 1.073], [2.605, 3.945, 10.07], [0.477, 9.344, 9.365], [6.63, 8.887, 6.356], [1.066, 6.541, 10.008], [3.684, 8.321, 4.557]], "O": [[3.748, 0.656, 9.018], [7.267, 7.024, 6.052], [0.289, 0.259, 5.756], [9.268, 3.127, 9.38], [1.662, 2.972, 8.107], [8.282, 1.537, 0.676], [1.572, 9.867, 0.481], [4.772, 6.422, 0.669], [5.228, 8.041, 5.432], [0.468, 3.9, 3.83], [0.231, 6.355, 3.684], [0.155, 0.626, 8.377], [7.275, 2.59, 7.616], [3.07, 1.178, 1.828], [5.95, 8.177, 7.981], [10.117, 2.782, 6.235], [6.94, 7.966, 0.483], [8.094, 9.45, 7.492], [3.992, 3.146, 9.346], [8.52, 1.829, 4.367], [1.681, 9.349, 3.43], [1.747, 1.695, 4.349], [8.987, 9.149, 9.909], [3.474, 7.06, 7.51], [1.274, 3.357, 0.887], [5.78, 2.049, 1.709], [7.606, 9.77, 2.235], [5.997, 0.746, 4.041], [3.675, 4.042, 1.444], [5.068, 5.548, 5.381], [6.542, 4.151, 0.013], [4.141, 2.503, 3.778], [4.931, 7.588, 2.92], [9.582, 6.641, 0.673], [2.615, 1.032, 6.641], [4.164, 8.544, 9.823], [6.071, 3.13, 5.247], [8.904, 4.258, 1.636], [5.558, 0.138, 6.879], [1.393, 5.515, 6.34], [5.55, 4.861, 2.927], [7.91, 9.294, 5.035], [10.002, 7.647, 6.51], [7.952, 4.935, 4.361], [7.927, 6.862, 2.711], [8.896, 4.792, 6.955], [4.372, 2.857, 6.961], [0.288, 5.307, 8.903], [1.229, 7.879, 8.75], [8.124, 6.736, 8.592], [2.359, 8.588, 5.836], [3.77, 10.126, 4.353], [0.21, 1.634, 2.373], [1.916, 6.97, 1.471], [5.001, 9.863, 1.503], [9.974, 8.732, 2.208], [5.327, 5.64, 8.184], [2.629, 6.982, 3.92], [2.946, 4.587, 3.868], [6.531, 0.241, 9.468], [2.632, 5.634, 9.63]], "Zr": [[2.248, 2.863, 2.738], [8.623, 5.131, 9.849], [8.354, 1.292, 8.858], [5.657, 3.733, 8.362], [3.589, 6.025, 2.277], [7.972, 3.391, 5.676], [4.754, 1.394, 5.57], [6.505, 6.572, 4.117]]}}, "run_times": ["melt and quench on the learned potential PET-MAD-S 1.6, 6 runs (99 atoms): 5,628 to 5,799 s each on 4 vCPUs (Intel Xeon).", "r²SCAN+rVV10 relaxation in VASP, 6 runs (99 atoms): 194 to 523 s each on 16 vCPUs (AMD EPYC, Intel Xeon).", "r²SCAN response to a field in VASP, 4 runs (99 atoms): 640 to 1,394 s each on 16 vCPUs (AMD EPYC, Intel Xeon).", "r²SCAN+rVV10 force constants in VASP, 4 runs (99 atoms): 351 to 1,020 s each on 16 vCPUs (AMD EPYC, Intel Xeon).", "r²SCAN+rVV10 elastic constants in VASP, 6 runs (99 atoms): 531 to 881 s each on 16 vCPUs (AMD EPYC, Intel Xeon).", "HSE06 levels in VASP, 4 runs (99 atoms): 142 to 702 s each on 16 vCPUs (AMD EPYC).", "r²SCAN optical spectrum in VASP, 4 runs (99 atoms): 348 to 599 s each on 16 vCPUs (AMD EPYC, Intel Xeon)."]}